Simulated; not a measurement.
{"material": "amorphous Mg₀.₆Al₀.₄O₁.₂ on GaN", "family": "amorphous insulators on GaN and silicon carbide", "design": {"channel": "GaN", "host": "Mg", "guest": "Al", "share": 0.4, "nitrogen": 0}, "what": "one periodic stack of amorphous Mg₀.₆Al₀.₄O₁.₂ and GaN(0001), with two interfaces", "formula": "Al24Ga120Mg36H18N120O81", "method": "Quenched from the melt with the learned potential PET-MAD, and partly relaxed in r²SCAN with the channel's inner planes held. The barriers use this stack's line-up, HSE06 edges for the channel, and dielectric-dependent PBE0 edges for the vibrating glass. The channel is two mirrored halves, whose backs are capped with hydrogen and face each other across a gap.", "check_against_measurements": {"summary": "Barriers for holes were compared with 18 photoemission values from three groups, mostly of simple oxides on GaN. A change of insulator within one group's values was 0.63 eV off, against 1.03 eV for predicting no change, but among the metal oxides alone it was hardly better than predicting no change. Barriers for electrons failed the same check (1.6 eV off, no better than no change), and oxynitrides, the interface's own dipole and the other properties are unchecked.", "properties": {"barrier for holes": {"bar": "missed, with an error in a change of 0.63 eV, where 0.5 was allowed and predicting no change gives 1.03", "least_change_taken_as_resolved": "0.65 eV"}}, "failed": {"barrier for electrons": "an error in a change of 1.63 eV, against a bar of 0.50 and 1.60 for predicting no change"}}, "known_limit": "Against 12 measured cases on GaN and SiC, ten of this method's conduction edges were within about 0.8 eV, as often high as low. MgO's was about 3 eV too low, and that of an oxide of Al and Ti 1.5 eV too high. So a change in the barrier for electrons between insulators was no better than predicting none.", "caveats": ["By our own rule, a cell is partly crystallised if its cations' strongest Bragg peak is over half a perfect crystal's. Glassy ones have 0.15 to 0.4 of it, and some lie between.", "The hybrid's gaps of these glasses can miss those of real films by about 2 eV either way. Silica's is 9.9 eV against a measured 8.9 (Afanas'ev and Stesmans, 2000), and MgO's barriers on GaN are 2.3 eV for holes and 0.1 for electrons, against a measured 1.2 and 2.8 (Supardan and colleagues, 2019)."], "why_null": "On GaN, this method put the conduction edge about 3 eV too low for MgO, and 1.5 eV too high for an oxide of Al and Ti, so it gives no barrier for electrons for insulators like those.", "against_photoemission": "This very pair wasn't compared. In the check's MgO on GaN, the insulator's conduction edge over the channel's valence edge is 2.91 eV below one group's measured value, and the barrier for holes is 1.12 eV above one group's measured value. This design may miss by another amount.", "quench_ps": 13.8, "partly_crystallised": false, "strongest_bragg_peak_of_the_cations": 0.384, "barriers_ev": {"electrons": null, "holes": 1.896}, "r2scan_gap_at_one_k_point_ev": 2.3, "largest_force_left_ev_angstrom": 0.107, "structure_from_learned_potential": {"lattice_angstrom": [[9.567, 5.524, 0.0], [-9.567, 5.524, 0.0], [0.0, 0.0, 45.891]], "sites_fractional": [["Ga", 0.0001, 0.5015, 0.6098], ["Ga", 0.1668, 0.833, 0.6111], ["Ga", 0.0049, 0.0042, 0.6112], ["Ga", 0.1697, 0.3377, 0.6099], ["Ga", 0.3325, 0.6696, 0.6104], ["Ga", 0.333, 0.1688, 0.6113], ["Ga", 0.4991, 0.5024, 0.6114], ["Ga", 0.6684, 0.8363, 0.6118], ["Ga", 0.5009, 0.0014, 0.6123], ["Ga", 0.6653, 0.3319, 0.611], ["Ga", 0.834, 0.6674, 0.6113], ["Ga", 0.8336, 0.1649, 0.6127], ["N", 0.1666, 0.6681, 0.5966], ["N", 0.3335, 0.0015, 0.598], ["N", 0.1686, 0.1704, 0.5968], ["N", 0.3345, 0.5045, 0.5969], ["N", 0.5004, 0.8349, 0.5978], ["N", 0.4991, 0.335, 0.5976], ["N", 0.6668, 0.6682, 0.5977], ["N", 0.8362, 0.0014, 0.5977], ["N", 0.668, 0.1657, 0.5977], ["N", 0.8325, 0.4997, 0.5971], ["N", 0.0016, 0.8357, 0.5976], ["N", 0.9995, 0.333, 0.5978], ["Ga", 0.1668, 0.667, 0.5543], ["Ga", 0.3337, 0.0002, 0.5551], ["Ga", 0.167, 0.1668, 0.5545], ["Ga", 0.3339, 0.5007, 0.5544], ["Ga", 0.5004, 0.8338, 0.555], ["Ga", 0.4999, 0.3336, 0.5549], ["Ga", 0.6667, 0.6671, 0.5551], ["Ga", 0.8337, 0.0002, 0.555], ["Ga", 0.6671, 0.1664, 0.5551], ["Ga", 0.833, 0.5, 0.5546], ["Ga", 0.0001, 0.8336, 0.5549], ["Ga", 0.9993, 0.3327, 0.5548], ["N", 0.0, 0.5, 0.5409], ["N", 0.1667, 0.8333, 0.5409], ["N", 0.0, 0.0, 0.5409], ["N", 0.1667, 0.3333, 0.5409], ["N", 0.3333, 0.6667, 0.5409], ["N", 0.3333, 0.1667, 0.5409], ["N", 0.5, 0.5, 0.5409], ["N", 0.6667, 0.8333, 0.5409], ["N", 0.5, 0.0, 0.5409], ["N", 0.6667, 0.3333, 0.5409], ["N", 0.8333, 0.6667, 0.5409], ["N", 0.8333, 0.1667, 0.5409], ["Ga", 0.0, 0.5, 0.4982], ["Ga", 0.1667, 0.8333, 0.4982], ["Ga", 0.0, 0.0, 0.4982], ["Ga", 0.1667, 0.3333, 0.4982], ["Ga", 0.3333, 0.6667, 0.4982], ["Ga", 0.3333, 0.1667, 0.4982], ["Ga", 0.5, 0.5, 0.4982], ["Ga", 0.6667, 0.8333, 0.4982], ["Ga", 0.5, 0.0, 0.4982], ["Ga", 0.6667, 0.3333, 0.4982], ["Ga", 0.8333, 0.6667, 0.4982], ["Ga", 0.8333, 0.1667, 0.4982], ["N", 0.1667, 0.6667, 0.4843], ["N", 0.3333, 1.0, 0.4843], ["N", 0.1667, 0.1667, 0.4843], ["N", 0.3333, 0.5, 0.4843], ["N", 0.5, 0.8333, 0.4843], ["N", 0.5, 0.3333, 0.4843], ["N", 0.6667, 0.6667, 0.4843], ["N", 0.8333, 1.0, 0.4843], ["N", 0.6667, 0.1667, 0.4843], ["N", 0.8333, 0.5, 0.4843], ["N", 0.0, 0.8333, 0.4843], ["N", 1.0, 0.3333, 0.4843], ["Ga", 0.1667, 0.6667, 0.4416], ["Ga", 0.3333, 1.0, 0.4416], ["Ga", 0.1667, 0.1667, 0.4416], ["Ga", 0.3333, 0.5, 0.4416], ["Ga", 0.5, 0.8333, 0.4416], ["Ga", 0.5, 0.3333, 0.4416], ["Ga", 0.6667, 0.6667, 0.4416], ["Ga", 0.8333, 1.0, 0.4416], ["Ga", 0.6667, 0.1667, 0.4416], ["Ga", 0.8333, 0.5, 0.4416], ["Ga", 0.0, 0.8333, 0.4416], ["Ga", 1.0, 0.3333, 0.4416], ["N", 0.0, 0.5, 0.4277], ["N", 0.1667, 0.8333, 0.4277], ["N", 0.0, 0.0, 0.4277], ["N", 0.1667, 0.3333, 0.4277], ["N", 0.3333, 0.6667, 0.4277], ["N", 0.3333, 0.1667, 0.4277], ["N", 0.5, 0.5, 0.4277], ["N", 0.6667, 0.8333, 0.4277], ["N", 0.5, 0.0, 0.4277], ["N", 0.6667, 0.3333, 0.4277], ["N", 0.8333, 0.6667, 0.4277], ["N", 0.8333, 0.1667, 0.4277], ["Ga", 0.0, 0.5, 0.385], ["Ga", 0.1667, 0.8333, 0.385], ["Ga", 0.0, 0.0, 0.385], ["Ga", 0.1667, 0.3333, 0.385], ["Ga", 0.3333, 0.6667, 0.385], ["Ga", 0.3333, 0.1667, 0.385], ["Ga", 0.5, 0.5, 0.385], ["Ga", 0.6667, 0.8333, 0.385], ["Ga", 0.5, 0.0, 0.385], ["Ga", 0.6667, 0.3333, 0.385], ["Ga", 0.8333, 0.6667, 0.385], ["Ga", 0.8333, 0.1667, 0.385], ["N", 0.1667, 0.6667, 0.3711], ["N", 0.3333, 1.0, 0.3711], ["N", 0.1667, 0.1667, 0.3711], ["N", 0.3333, 0.5, 0.3711], ["N", 0.5, 0.8333, 0.3711], ["N", 0.5, 0.3333, 0.3711], ["N", 0.6667, 0.6667, 0.3711], ["N", 0.8333, 1.0, 0.3711], ["N", 0.6667, 0.1667, 0.3711], ["N", 0.8333, 0.5, 0.3711], ["N", 0.0, 0.8333, 0.3711], ["N", 1.0, 0.3333, 0.3711], ["H", 0.3333, 1.0, 0.3488], ["H", 0.1667, 0.1667, 0.3488], ["H", 0.3333, 0.5, 0.3488], ["H", 0.5, 0.8333, 0.3488], ["H", 0.6667, 0.6667, 0.3488], ["H", 0.6667, 0.1667, 0.3488], ["H", 0.8333, 0.5, 0.3488], ["H", 0.0, 0.8333, 0.3488], ["H", 1.0, 0.3333, 0.3488], ["Ga", 0.001, 0.4972, 0.9991], ["Ga", 0.1673, 0.8329, 0.0001], ["Ga", 0.0064, 0.0055, 0.002], ["Ga", 0.1684, 0.3347, 0.0019], ["Ga", 0.3399, 0.6667, 0.9999], ["Ga", 0.3384, 0.1727, 0.0013], ["Ga", 0.5036, 0.4995, 0.0013], ["Ga", 0.6691, 0.8384, 0.9988], ["Ga", 0.4956, 0.9966, 0.9982], ["Ga", 0.6677, 0.3329, 0.0001], ["Ga", 0.8364, 0.6704, 0.9995], ["Ga", 0.8327, 0.1658, 0.0021], ["N", 0.1689, 0.6668, 0.0127], ["N", 0.3325, 0.0001, 0.0128], ["N", 0.1718, 0.1708, 0.0155], ["N", 0.3369, 0.5003, 0.0144], ["N", 0.5014, 0.8365, 0.0138], ["N", 0.5052, 0.3358, 0.0156], ["N", 0.6698, 0.67, 0.0136], ["N", 0.8367, 0.0008, 0.0143], ["N", 0.6616, 0.1624, 0.0136], ["N", 0.8359, 0.5018, 0.0125], ["N", 0.0032, 0.8337, 0.0142], ["N", 0.0007, 0.334, 0.0152], ["Ga", 0.1669, 0.6663, 0.056], ["Ga", 0.3337, 1.0, 0.0563], ["Ga", 0.1676, 0.1675, 0.0574], ["Ga", 0.3339, 0.5002, 0.0569], ["Ga", 0.5005, 0.8342, 0.0563], ["Ga", 0.5009, 0.3339, 0.0573], ["Ga", 0.6674, 0.6675, 0.0562], ["Ga", 0.8333, 0.9996, 0.0568], ["Ga", 0.6652, 0.1657, 0.0564], ["Ga", 0.8338, 0.5003, 0.056], ["Ga", 0.0004, 0.833, 0.0568], ["Ga", 0.0003, 0.3338, 0.0571], ["N", 0.0, 0.5, 0.0705], ["N", 0.1667, 0.8333, 0.0705], ["N", 0.0, 0.0, 0.0705], ["N", 0.1667, 0.3333, 0.0705], ["N", 0.3333, 0.6667, 0.0705], ["N", 0.3333, 0.1667, 0.0705], ["N", 0.5, 0.5, 0.0705], ["N", 0.6667, 0.8333, 0.0705], ["N", 0.5, 0.0, 0.0705], ["N", 0.6667, 0.3333, 0.0705], ["N", 0.8333, 0.6667, 0.0705], ["N", 0.8333, 0.1667, 0.0705], ["Ga", 0.0, 0.5, 0.1132], ["Ga", 0.1667, 0.8333, 0.1132], ["Ga", 0.0, 0.0, 0.1132], ["Ga", 0.1667, 0.3333, 0.1132], ["Ga", 0.3333, 0.6667, 0.1132], ["Ga", 0.3333, 0.1667, 0.1132], ["Ga", 0.5, 0.5, 0.1132], ["Ga", 0.6667, 0.8333, 0.1132], ["Ga", 0.5, 0.0, 0.1132], ["Ga", 0.6667, 0.3333, 0.1132], ["Ga", 0.8333, 0.6667, 0.1132], ["Ga", 0.8333, 0.1667, 0.1132], ["N", 0.1667, 0.6667, 0.1271], ["N", 0.3333, 1.0, 0.1271], ["N", 0.1667, 0.1667, 0.1271], ["N", 0.3333, 0.5, 0.1271], ["N", 0.5, 0.8333, 0.1271], ["N", 0.5, 0.3333, 0.1271], ["N", 0.6667, 0.6667, 0.1271], ["N", 0.8333, 1.0, 0.1271], ["N", 0.6667, 0.1667, 0.1271], ["N", 0.8333, 0.5, 0.1271], ["N", 0.0, 0.8333, 0.1271], ["N", 1.0, 0.3333, 0.1271], ["Ga", 0.1667, 0.6667, 0.1698], ["Ga", 0.3333, 1.0, 0.1698], ["Ga", 0.1667, 0.1667, 0.1698], ["Ga", 0.3333, 0.5, 0.1698], ["Ga", 0.5, 0.8333, 0.1698], ["Ga", 0.5, 0.3333, 0.1698], ["Ga", 0.6667, 0.6667, 0.1698], ["Ga", 0.8333, 1.0, 0.1698], ["Ga", 0.6667, 0.1667, 0.1698], ["Ga", 0.8333, 0.5, 0.1698], ["Ga", 0.0, 0.8333, 0.1698], ["Ga", 1.0, 0.3333, 0.1698], ["N", 0.0, 0.5, 0.1837], ["N", 0.1667, 0.8333, 0.1837], ["N", 0.0, 0.0, 0.1837], ["N", 0.1667, 0.3333, 0.1837], ["N", 0.3333, 0.6667, 0.1837], ["N", 0.3333, 0.1667, 0.1837], ["N", 0.5, 0.5, 0.1837], ["N", 0.6667, 0.8333, 0.1837], ["N", 0.5, 0.0, 0.1837], ["N", 0.6667, 0.3333, 0.1837], ["N", 0.8333, 0.6667, 0.1837], ["N", 0.8333, 0.1667, 0.1837], ["Ga", 0.0, 0.5, 0.2264], ["Ga", 0.1667, 0.8333, 0.2264], ["Ga", 0.0, 0.0, 0.2264], ["Ga", 0.1667, 0.3333, 0.2264], ["Ga", 0.3333, 0.6667, 0.2264], ["Ga", 0.3333, 0.1667, 0.2264], ["Ga", 0.5, 0.5, 0.2264], ["Ga", 0.6667, 0.8333, 0.2264], ["Ga", 0.5, 0.0, 0.2264], ["Ga", 0.6667, 0.3333, 0.2264], ["Ga", 0.8333, 0.6667, 0.2264], ["Ga", 0.8333, 0.1667, 0.2264], ["N", 0.1667, 0.6667, 0.2403], ["N", 0.3333, 1.0, 0.2403], ["N", 0.1667, 0.1667, 0.2403], ["N", 0.3333, 0.5, 0.2403], ["N", 0.5, 0.8333, 0.2403], ["N", 0.5, 0.3333, 0.2403], ["N", 0.6667, 0.6667, 0.2403], ["N", 0.8333, 1.0, 0.2403], ["N", 0.6667, 0.1667, 0.2403], ["N", 0.8333, 0.5, 0.2403], ["N", 0.0, 0.8333, 0.2403], ["N", 1.0, 0.3333, 0.2403], ["H", 0.3333, 1.0, 0.2626], ["H", 0.1667, 0.1667, 0.2626], ["H", 0.3333, 0.5, 0.2626], ["H", 0.5, 0.8333, 0.2626], ["H", 0.6667, 0.6667, 0.2626], ["H", 0.6667, 0.1667, 0.2626], ["H", 0.8333, 0.5, 0.2626], ["H", 0.0, 0.8333, 0.2626], ["H", 1.0, 0.3333, 0.2626], ["O", 0.9177, 0.4146, 0.8095], ["Al", 0.4591, 0.3142, 0.8255], ["Mg", 0.1523, 0.3573, 0.8924], ["O", 0.3593, 0.2042, 0.9619], ["Al", 0.5119, 0.3397, 0.9452], ["O", 0.6463, 0.3172, 0.9601], ["Al", 0.0075, 0.8559, 0.9465], ["O", 0.6202, 0.0134, 0.7058], ["O", 0.0175, 0.4814, 0.959], ["Mg", 0.1918, 0.3636, 0.7827], ["O", 0.994, 0.9087, 0.9102], ["Mg", 0.5881, 0.5524, 0.8856], ["O", 0.0491, 0.6675, 0.6992], ["O", 0.6177, 0.9312, 0.8219], ["O", 0.3264, 0.325, 0.6964], ["O", 0.6597, 0.3262, 0.6509], ["Al", 0.4377, 0.8112, 0.8277], ["O", 0.6258, 0.3558, 0.8099], ["O", 0.8936, 0.1789, 0.8555], ["Al", 0.4995, 0.474, 0.7657], ["O", 0.8535, 0.7097, 0.959], ["Al", 0.8521, 0.8614, 0.8849], ["Mg", 0.2779, 0.634, 0.7725], ["O", 0.3475, 0.6601, 0.9602], ["O", 0.8272, 0.8181, 0.6978], ["Al", 0.1785, 0.1037, 0.7881], ["Al", 0.141, 0.8159, 0.7237], ["Al", 0.2523, 0.6645, 0.882], ["Mg", 0.6659, 0.674, 0.672], ["Mg", 0.5543, 0.2107, 0.7784], ["O", 0.4494, 0.705, 0.7987], ["O", 0.5297, 0.6473, 0.914], ["Mg", 0.6424, 0.2891, 0.8797], ["Mg", 0.2862, 0.921, 0.7827], ["O", 0.6957, 0.1727, 0.902], ["Al", 0.9272, 0.8363, 0.8169], ["O", 0.791, 0.4543, 0.8607], ["Mg", 0.8031, 0.6481, 0.7228], ["Mg", 0.3551, 0.5058, 0.9348], ["O", 0.3195, 0.1663, 0.6523], ["O", 0.8828, 0.5004, 0.7526], ["Al", 0.4712, 0.0165, 0.7198], ["O", 0.318, 0.8729, 0.7051], ["O", 0.5177, 0.4928, 0.9605], ["O", 0.7867, 0.6846, 0.8833], ["O", 0.0555, 0.3849, 0.7534], ["Mg", 0.1966, 0.366, 0.7222], ["O", 0.1666, 0.8184, 0.652], ["O", 0.1415, 0.9708, 0.7055], ["Mg", 0.6998, 0.3554, 0.7264], ["Mg", 0.3534, 0.5174, 0.8325], ["Al", 0.794, 0.4649, 0.8233], ["O", 0.9206, 0.9274, 0.8486], ["Mg", 0.3698, 0.2102, 0.7273], ["Mg", 0.989, 0.6795, 0.7755], ["O", 0.0921, 0.9216, 0.7974], ["Mg", 0.6729, 0.1711, 0.6733], ["Mg", 0.327, 0.0004, 0.6705], ["Al", 0.6268, 0.832, 0.7922], ["O", 0.0569, 0.1751, 0.6975], ["Al", 0.8995, 0.3652, 0.7712], ["O", 0.8462, 0.3479, 0.6979], ["Mg", 0.2963, 0.0118, 0.8402], ["O", 0.3152, 0.8014, 0.9112], ["O", 0.3145, 0.6623, 0.652], ["O", 0.4924, 0.1706, 0.701], ["O", 0.4523, 0.1975, 0.8579], ["Al", 0.0717, 0.4618, 0.8342], ["O", 0.8959, 0.6572, 0.8166], ["O", 0.6866, 0.4919, 0.6981], ["O", 0.1531, 0.3245, 0.9615], ["Mg", 0.814, 0.8414, 0.7545], ["O", 0.2145, 0.5369, 0.9095], ["O", 0.4281, 0.0424, 0.755], ["Mg", 0.5038, 0.7993, 0.9334], ["O", 0.1016, 0.1888, 0.8035], ["O", 0.0094, 0.5094, 0.6505], ["O", 0.4126, 0.4185, 0.8004], ["O", 0.9804, 0.2447, 0.9132], ["O", 0.3444, 0.1447, 0.8042], ["O", 0.6725, 0.8451, 0.652], ["O", 0.4458, 0.4225, 0.8565], ["Al", 0.0526, 0.0526, 0.7247], ["O", 0.4961, 0.9993, 0.6526], ["Al", 0.3726, 0.2725, 0.8834], ["O", 0.3852, 0.6948, 0.8569], ["O", 0.1732, 0.4967, 0.6945], ["Mg", 0.9976, 0.3327, 0.6717], ["O", 0.9708, 0.79, 0.7444], ["O", 0.1851, 0.3461, 0.6509], ["O", 0.0275, 0.021, 0.652], ["O", 0.1583, 0.8273, 0.9557], ["O", 0.7354, 0.2214, 0.7607], ["O", 0.4808, 0.6632, 0.6931], ["O", 0.6608, 0.8378, 0.9596], ["Al", 0.3403, 0.5217, 0.6718], ["Mg", 0.6645, 0.1638, 0.9433], ["Mg", 0.8486, 0.9929, 0.6724], ["O", 0.7651, 0.956, 0.8896], ["O", 0.1844, 0.7469, 0.7586], ["Mg", 0.1925, 0.1804, 0.9422], ["O", 0.5394, 0.3565, 0.9067], ["O", 0.1945, 0.1413, 0.869], ["O", 0.8371, 0.6665, 0.6512], ["O", 0.2919, 0.3246, 0.9119], ["Mg", 0.0127, 0.4923, 0.7208], ["O", 0.6281, 0.8671, 0.7553], ["Mg", 0.5249, 0.6882, 0.7331], ["Al", 0.9954, 0.3154, 0.9481], ["O", 0.0934, 0.5899, 0.8607], ["O", 0.1969, 0.156, 0.7504], ["O", 0.3542, 0.5045, 0.7512], ["Mg", 0.6699, 0.6795, 0.944], ["Mg", 0.7471, 0.0615, 0.7406], ["Mg", 0.1804, 0.639, 0.9409], ["O", 0.788, 0.8374, 0.798], ["Mg", 0.5094, 0.3474, 0.6741], ["Al", 0.3218, 0.9372, 0.9335], ["Al", 0.1857, 0.1979, 0.6694], ["Mg", 0.953, 0.657, 0.8644], ["Mg", 0.9941, 0.8349, 0.6722], ["O", 0.1616, 0.3835, 0.8515], ["O", 0.8336, 0.1895, 0.9627], ["O", 0.4855, 0.5059, 0.6519], ["Mg", 0.7774, 0.9887, 0.8443], ["O", 0.9077, 0.033, 0.7433], ["O", 0.6495, 0.631, 0.7523], ["O", 0.13, 0.8598, 0.8635], ["O", 0.342, 0.8881, 0.8193], ["O", 0.5272, 0.3401, 0.7517], ["Mg", 0.5106, 0.8435, 0.6738], ["O", 0.4779, 0.9896, 0.9553], ["O", 0.8388, 0.1607, 0.6534], ["O", 0.2801, 0.0468, 0.9141], ["Al", 0.1461, 0.9842, 0.8879], ["Mg", 0.0672, 0.1779, 0.8442], ["Al", 0.8307, 0.1426, 0.8916], ["O", 0.1931, 0.5147, 0.8053], ["Mg", 0.8255, 0.4896, 0.6696], ["Al", 0.1556, 0.6562, 0.669], ["O", 0.0491, 0.0128, 0.9632]]}, "structure_after_r2scan": {"lattice_angstrom": [[9.567, 5.524, 0.0], [-9.567, 5.524, 0.0], [0.0, 0.0, 45.891]], "sites_fractional": [["Ga", 0.9979, 0.4984, 0.61], ["Ga", 0.1644, 0.8291, 0.6114], ["Ga", 0.0025, 0.0008, 0.6115], ["Ga", 0.1672, 0.3346, 0.6098], ["Ga", 0.3301, 0.6657, 0.611], ["Ga", 0.3304, 0.1658, 0.6116], ["Ga", 0.4971, 0.4993, 0.6112], ["Ga", 0.6661, 0.8329, 0.612], ["Ga", 0.4984, 0.9979, 0.6124], ["Ga", 0.6629, 0.3285, 0.611], ["Ga", 0.8319, 0.6643, 0.6113], ["Ga", 0.831, 0.1615, 0.6128], ["N", 0.165, 0.6649, 0.5967], ["N", 0.3311, 0.9987, 0.5982], ["N", 0.1664, 0.1674, 0.5969], ["N", 0.3324, 0.5016, 0.5968], ["N", 0.4979, 0.8313, 0.5979], ["N", 0.4968, 0.3318, 0.5976], ["N", 0.6651, 0.6654, 0.5976], ["N", 0.8342, 0.9981, 0.5977], ["N", 0.6658, 0.1625, 0.5977], ["N", 0.8305, 0.4968, 0.5971], ["N", 1.0, 0.8327, 0.5977], ["N", 0.997, 0.33, 0.5977], ["Ga", 0.1668, 0.6668, 0.5545], ["Ga", 0.3334, 0.0, 0.5553], ["Ga", 0.1667, 0.1665, 0.5547], ["Ga", 0.3336, 0.5006, 0.5546], ["Ga", 0.5, 0.8334, 0.5552], ["Ga", 0.4996, 0.3332, 0.5551], ["Ga", 0.6666, 0.6669, 0.5552], ["Ga", 0.8336, 1.0, 0.5553], ["Ga", 0.6668, 0.1659, 0.5553], ["Ga", 0.8328, 0.4997, 0.5548], ["Ga", 0.0001, 0.8334, 0.5551], ["Ga", 0.9991, 0.3324, 0.555], ["N", 0.0, 0.5, 0.5409], ["N", 0.1667, 0.8333, 0.5409], ["N", 0.0, 0.0, 0.5409], ["N", 0.1667, 0.3333, 0.5409], ["N", 0.3333, 0.6667, 0.5409], ["N", 0.3333, 0.1667, 0.5409], ["N", 0.5, 0.5, 0.5409], ["N", 0.6667, 0.8333, 0.5409], ["N", 0.5, 0.0, 0.5409], ["N", 0.6667, 0.3333, 0.5409], ["N", 0.8333, 0.6667, 0.5409], ["N", 0.8333, 0.1667, 0.5409], ["Ga", 0.0, 0.5, 0.4982], ["Ga", 0.1667, 0.8333, 0.4982], ["Ga", 0.0, 0.0, 0.4982], ["Ga", 0.1667, 0.3333, 0.4982], ["Ga", 0.3333, 0.6667, 0.4982], ["Ga", 0.3333, 0.1667, 0.4982], ["Ga", 0.5, 0.5, 0.4982], ["Ga", 0.6667, 0.8333, 0.4982], ["Ga", 0.5, 0.0, 0.4982], ["Ga", 0.6667, 0.3333, 0.4982], ["Ga", 0.8333, 0.6667, 0.4982], ["Ga", 0.8333, 0.1667, 0.4982], ["N", 0.1667, 0.6667, 0.4843], ["N", 0.3333, 1.0, 0.4843], ["N", 0.1667, 0.1667, 0.4843], ["N", 0.3333, 0.5, 0.4843], ["N", 0.5, 0.8333, 0.4843], ["N", 0.5, 0.3333, 0.4843], ["N", 0.6667, 0.6667, 0.4843], ["N", 0.8333, 1.0, 0.4843], ["N", 0.6667, 0.1667, 0.4843], ["N", 0.8333, 0.5, 0.4843], ["N", 0.0, 0.8333, 0.4843], ["N", 1.0, 0.3333, 0.4843], ["Ga", 0.1667, 0.6667, 0.4416], ["Ga", 0.3333, 1.0, 0.4416], ["Ga", 0.1667, 0.1667, 0.4416], ["Ga", 0.3333, 0.5, 0.4416], ["Ga", 0.5, 0.8333, 0.4416], ["Ga", 0.5, 0.3333, 0.4416], ["Ga", 0.6667, 0.6667, 0.4416], ["Ga", 0.8333, 1.0, 0.4416], ["Ga", 0.6667, 0.1667, 0.4416], ["Ga", 0.8333, 0.5, 0.4416], ["Ga", 0.0, 0.8333, 0.4416], ["Ga", 1.0, 0.3333, 0.4416], ["N", 0.0, 0.5, 0.4277], ["N", 0.1667, 0.8333, 0.4277], ["N", 0.0, 0.0, 0.4277], ["N", 0.1667, 0.3333, 0.4277], ["N", 0.3333, 0.6667, 0.4277], ["N", 0.3333, 0.1667, 0.4277], ["N", 0.5, 0.5, 0.4277], ["N", 0.6667, 0.8333, 0.4277], ["N", 0.5, 0.0, 0.4277], ["N", 0.6667, 0.3333, 0.4277], ["N", 0.8333, 0.6667, 0.4277], ["N", 0.8333, 0.1667, 0.4277], ["Ga", 0.0, 0.5, 0.385], ["Ga", 0.1667, 0.8333, 0.385], ["Ga", 0.0, 0.0, 0.385], ["Ga", 0.1667, 0.3333, 0.385], ["Ga", 0.3333, 0.6667, 0.385], ["Ga", 0.3333, 0.1667, 0.385], ["Ga", 0.5, 0.5, 0.385], ["Ga", 0.6667, 0.8333, 0.385], ["Ga", 0.5, 0.0, 0.385], ["Ga", 0.6667, 0.3333, 0.385], ["Ga", 0.8333, 0.6667, 0.385], ["Ga", 0.8333, 0.1667, 0.385], ["N", 0.1667, 0.6667, 0.3711], ["N", 0.3333, 1.0, 0.3711], ["N", 0.1667, 0.1667, 0.3711], ["N", 0.3333, 0.5, 0.3711], ["N", 0.5, 0.8333, 0.3711], ["N", 0.5, 0.3333, 0.3711], ["N", 0.6667, 0.6667, 0.3711], ["N", 0.8333, 1.0, 0.3711], ["N", 0.6667, 0.1667, 0.3711], ["N", 0.8333, 0.5, 0.3711], ["N", 0.0, 0.8333, 0.3711], ["N", 1.0, 0.3333, 0.3711], ["H", 0.3333, 1.0, 0.3488], ["H", 0.1667, 0.1667, 0.3488], ["H", 0.3333, 0.5, 0.3488], ["H", 0.5, 0.8333, 0.3488], ["H", 0.6667, 0.6667, 0.3488], ["H", 0.6667, 0.1667, 0.3488], ["H", 0.8333, 0.5, 0.3488], ["H", 0.0, 0.8333, 0.3488], ["H", 1.0, 0.3333, 0.3488], ["Ga", 0.0006, 0.498, 0.9989], ["Ga", 0.1666, 0.8337, 0.9999], ["Ga", 0.006, 0.0059, 0.0016], ["Ga", 0.1677, 0.3348, 0.0015], ["Ga", 0.3395, 0.6672, 0.9996], ["Ga", 0.3377, 0.1737, 0.001], ["Ga", 0.5036, 0.5002, 0.001], ["Ga", 0.6681, 0.8389, 0.9986], ["Ga", 0.495, 0.9972, 0.9981], ["Ga", 0.6669, 0.3333, 0.9998], ["Ga", 0.8357, 0.6713, 0.9992], ["Ga", 0.8324, 0.1667, 0.0019], ["N", 0.1687, 0.6676, 0.0126], ["N", 0.332, 0.0009, 0.0127], ["N", 0.1712, 0.1712, 0.0154], ["N", 0.3366, 0.5006, 0.0142], ["N", 0.5007, 0.8371, 0.0138], ["N", 0.5049, 0.3365, 0.0155], ["N", 0.6693, 0.6705, 0.0135], ["N", 0.8364, 0.0014, 0.014], ["N", 0.6614, 0.1631, 0.0135], ["N", 0.8354, 0.5026, 0.0123], ["N", 0.0027, 0.8344, 0.0141], ["N", 0.0005, 0.3347, 0.0151], ["Ga", 0.1669, 0.6666, 0.0559], ["Ga", 0.3336, 0.0001, 0.0561], ["Ga", 0.1675, 0.1675, 0.0572], ["Ga", 0.3339, 0.5001, 0.0566], ["Ga", 0.5004, 0.8343, 0.0561], ["Ga", 0.5009, 0.334, 0.0571], ["Ga", 0.6673, 0.6675, 0.0561], ["Ga", 0.8334, 0.9997, 0.0565], ["Ga", 0.6651, 0.1657, 0.0563], ["Ga", 0.8337, 0.5005, 0.0558], ["Ga", 0.0003, 0.8331, 0.0566], ["Ga", 0.0002, 0.3338, 0.057], ["N", 0.0, 0.5, 0.0705], ["N", 0.1667, 0.8333, 0.0705], ["N", 0.0, 0.0, 0.0705], ["N", 0.1667, 0.3333, 0.0705], ["N", 0.3333, 0.6667, 0.0705], ["N", 0.3333, 0.1667, 0.0705], ["N", 0.5, 0.5, 0.0705], ["N", 0.6667, 0.8333, 0.0705], ["N", 0.5, 0.0, 0.0705], ["N", 0.6667, 0.3333, 0.0705], ["N", 0.8333, 0.6667, 0.0705], ["N", 0.8333, 0.1667, 0.0705], ["Ga", 0.0, 0.5, 0.1132], ["Ga", 0.1667, 0.8333, 0.1132], ["Ga", 0.0, 0.0, 0.1132], ["Ga", 0.1667, 0.3333, 0.1132], ["Ga", 0.3333, 0.6667, 0.1132], ["Ga", 0.3333, 0.1667, 0.1132], ["Ga", 0.5, 0.5, 0.1132], ["Ga", 0.6667, 0.8333, 0.1132], ["Ga", 0.5, 0.0, 0.1132], ["Ga", 0.6667, 0.3333, 0.1132], ["Ga", 0.8333, 0.6667, 0.1132], ["Ga", 0.8333, 0.1667, 0.1132], ["N", 0.1667, 0.6667, 0.1271], ["N", 0.3333, 1.0, 0.1271], ["N", 0.1667, 0.1667, 0.1271], ["N", 0.3333, 0.5, 0.1271], ["N", 0.5, 0.8333, 0.1271], ["N", 0.5, 0.3333, 0.1271], ["N", 0.6667, 0.6667, 0.1271], ["N", 0.8333, 1.0, 0.1271], ["N", 0.6667, 0.1667, 0.1271], ["N", 0.8333, 0.5, 0.1271], ["N", 0.0, 0.8333, 0.1271], ["N", 1.0, 0.3333, 0.1271], ["Ga", 0.1667, 0.6667, 0.1698], ["Ga", 0.3333, 1.0, 0.1698], ["Ga", 0.1667, 0.1667, 0.1698], ["Ga", 0.3333, 0.5, 0.1698], ["Ga", 0.5, 0.8333, 0.1698], ["Ga", 0.5, 0.3333, 0.1698], ["Ga", 0.6667, 0.6667, 0.1698], ["Ga", 0.8333, 1.0, 0.1698], ["Ga", 0.6667, 0.1667, 0.1698], ["Ga", 0.8333, 0.5, 0.1698], ["Ga", 0.0, 0.8333, 0.1698], ["Ga", 1.0, 0.3333, 0.1698], ["N", 0.0, 0.5, 0.1837], ["N", 0.1667, 0.8333, 0.1837], ["N", 0.0, 0.0, 0.1837], ["N", 0.1667, 0.3333, 0.1837], ["N", 0.3333, 0.6667, 0.1837], ["N", 0.3333, 0.1667, 0.1837], ["N", 0.5, 0.5, 0.1837], ["N", 0.6667, 0.8333, 0.1837], ["N", 0.5, 0.0, 0.1837], ["N", 0.6667, 0.3333, 0.1837], ["N", 0.8333, 0.6667, 0.1837], ["N", 0.8333, 0.1667, 0.1837], ["Ga", 0.0, 0.5, 0.2264], ["Ga", 0.1667, 0.8333, 0.2264], ["Ga", 0.0, 0.0, 0.2264], ["Ga", 0.1667, 0.3333, 0.2264], ["Ga", 0.3333, 0.6667, 0.2264], ["Ga", 0.3333, 0.1667, 0.2264], ["Ga", 0.5, 0.5, 0.2264], ["Ga", 0.6667, 0.8333, 0.2264], ["Ga", 0.5, 0.0, 0.2264], ["Ga", 0.6667, 0.3333, 0.2264], ["Ga", 0.8333, 0.6667, 0.2264], ["Ga", 0.8333, 0.1667, 0.2264], ["N", 0.1667, 0.6667, 0.2403], ["N", 0.3333, 1.0, 0.2403], ["N", 0.1667, 0.1667, 0.2403], ["N", 0.3333, 0.5, 0.2403], ["N", 0.5, 0.8333, 0.2403], ["N", 0.5, 0.3333, 0.2403], ["N", 0.6667, 0.6667, 0.2403], ["N", 0.8333, 1.0, 0.2403], ["N", 0.6667, 0.1667, 0.2403], ["N", 0.8333, 0.5, 0.2403], ["N", 0.0, 0.8333, 0.2403], ["N", 1.0, 0.3333, 0.2403], ["H", 0.3333, 1.0, 0.2626], ["H", 0.1667, 0.1667, 0.2626], ["H", 0.3333, 0.5, 0.2626], ["H", 0.5, 0.8333, 0.2626], ["H", 0.6667, 0.6667, 0.2626], ["H", 0.6667, 0.1667, 0.2626], ["H", 0.8333, 0.5, 0.2626], ["H", 0.0, 0.8333, 0.2626], ["H", 1.0, 0.3333, 0.2626], ["O", 0.9134, 0.4127, 0.8093], ["Al", 0.4573, 0.3155, 0.8254], ["Mg", 0.1504, 0.36, 0.892], ["O", 0.357, 0.2077, 0.9618], ["Al", 0.5103, 0.3407, 0.9449], ["O", 0.6435, 0.3165, 0.96], ["Al", 0.0064, 0.8567, 0.946], ["O", 0.6126, 0.0069, 0.7061], ["O", 0.0169, 0.4824, 0.9589], ["Mg", 0.1839, 0.3616, 0.7825], ["O", 0.9938, 0.9079, 0.9097], ["Mg", 0.5863, 0.5529, 0.8854], ["O", 0.0432, 0.6613, 0.6992], ["O", 0.6185, 0.9299, 0.8217], ["O", 0.3221, 0.33, 0.6954], ["O", 0.6553, 0.3202, 0.6506], ["Al", 0.4384, 0.8126, 0.8278], ["O", 0.6231, 0.3566, 0.8096], ["O", 0.8931, 0.1799, 0.8555], ["Al", 0.4935, 0.4694, 0.7655], ["O", 0.8523, 0.7115, 0.9589], ["Al", 0.8514, 0.8611, 0.8845], ["Mg", 0.2801, 0.637, 0.773], ["O", 0.3464, 0.6607, 0.96], ["O", 0.8223, 0.8106, 0.6977], ["Al", 0.1763, 0.1046, 0.7882], ["Al", 0.1347, 0.8098, 0.7239], ["Al", 0.2497, 0.6664, 0.8818], ["Mg", 0.6614, 0.6664, 0.6723], ["Mg", 0.5455, 0.2068, 0.7785], ["O", 0.4483, 0.7012, 0.7998], ["O", 0.5281, 0.6481, 0.9138], ["Mg", 0.6406, 0.289, 0.8796], ["Mg", 0.2768, 0.9174, 0.7825], ["O", 0.693, 0.1713, 0.9018], ["Al", 0.9264, 0.835, 0.8164], ["O", 0.7886, 0.4537, 0.8606], ["Mg", 0.7974, 0.6403, 0.7229], ["Mg", 0.3537, 0.5071, 0.9344], ["O", 0.3142, 0.1616, 0.6525], ["O", 0.8751, 0.4924, 0.7523], ["Al", 0.4634, 0.0105, 0.7197], ["O", 0.3113, 0.8662, 0.7049], ["O", 0.5185, 0.4945, 0.9604], ["O", 0.785, 0.6842, 0.8834], ["O", 0.0438, 0.3738, 0.7531], ["Mg", 0.1884, 0.3605, 0.7228], ["O", 0.1625, 0.8112, 0.6522], ["O", 0.1365, 0.9666, 0.706], ["Mg", 0.6921, 0.3487, 0.7263], ["Mg", 0.3515, 0.519, 0.8318], ["Al", 0.7907, 0.4636, 0.8234], ["O", 0.9192, 0.925, 0.8482], ["Mg", 0.3638, 0.2023, 0.7276], ["Mg", 0.9833, 0.6702, 0.7753], ["O", 0.0909, 0.9223, 0.7969], ["Mg", 0.6673, 0.1647, 0.6735], ["Mg", 0.3219, 0.9941, 0.6705], ["Al", 0.6249, 0.8272, 0.7926], ["O", 0.053, 0.17, 0.6974], ["Al", 0.8901, 0.3573, 0.7712], ["O", 0.8387, 0.3405, 0.6976], ["Mg", 0.2998, 0.0124, 0.84], ["O", 0.314, 0.8031, 0.9112], ["O", 0.3102, 0.6538, 0.6523], ["O", 0.4858, 0.1646, 0.7005], ["O", 0.4512, 0.1993, 0.8578], ["Al", 0.0692, 0.4628, 0.8339], ["O", 0.8948, 0.656, 0.8165], ["O", 0.6812, 0.4862, 0.6978], ["O", 0.1505, 0.324, 0.9612], ["Mg", 0.8094, 0.8344, 0.7539], ["O", 0.2122, 0.5386, 0.9093], ["O", 0.4147, 0.0413, 0.7541], ["Mg", 0.5019, 0.7998, 0.9329], ["O", 0.0973, 0.1877, 0.8035], ["O", 0.0045, 0.5038, 0.6505], ["O", 0.4088, 0.4168, 0.8002], ["O", 0.9788, 0.2467, 0.913], ["O", 0.3421, 0.1459, 0.8044], ["O", 0.6683, 0.8388, 0.652], ["O", 0.4444, 0.4239, 0.8562], ["Al", 0.0484, 0.0497, 0.725], ["O", 0.4911, 0.9924, 0.6525], ["Al", 0.3712, 0.2746, 0.883], ["O", 0.3829, 0.6969, 0.857], ["O", 0.1656, 0.4907, 0.6946], ["Mg", 0.9914, 0.3265, 0.6718], ["O", 0.9655, 0.7815, 0.7444], ["O", 0.1783, 0.3396, 0.6505], ["O", 0.0235, 0.0157, 0.6521], ["O", 0.1568, 0.8281, 0.9558], ["O", 0.7253, 0.2138, 0.7609], ["O", 0.4769, 0.6554, 0.6931], ["O", 0.6576, 0.8371, 0.9596], ["Al", 0.3365, 0.5083, 0.673], ["Mg", 0.6631, 0.1642, 0.943], ["Mg", 0.8437, 0.9858, 0.6729], ["O", 0.7658, 0.9566, 0.8895], ["O", 0.18, 0.7418, 0.7585], ["Mg", 0.1904, 0.1806, 0.9415], ["O", 0.5373, 0.3567, 0.9066], ["O", 0.193, 0.1425, 0.8691], ["O", 0.8333, 0.6611, 0.6511], ["O", 0.2903, 0.3265, 0.9115], ["Mg", 0.0048, 0.4843, 0.721], ["O", 0.6209, 0.8604, 0.7557], ["Mg", 0.5197, 0.6829, 0.7331], ["Al", 0.9939, 0.3164, 0.9478], ["O", 0.0911, 0.5903, 0.8606], ["O", 0.1923, 0.1567, 0.7503], ["O", 0.348, 0.5013, 0.7513], ["Mg", 0.6689, 0.6808, 0.9434], ["Mg", 0.7397, 0.0548, 0.741], ["Mg", 0.1795, 0.64, 0.9407], ["O", 0.7859, 0.8322, 0.7974], ["Mg", 0.5053, 0.3419, 0.6739], ["Al", 0.3201, 0.938, 0.9335], ["Al", 0.1801, 0.1934, 0.6692], ["Mg", 0.9506, 0.6558, 0.8645], ["Mg", 0.9897, 0.8283, 0.6725], ["O", 0.1607, 0.3857, 0.8511], ["O", 0.8325, 0.1908, 0.9626], ["O", 0.4829, 0.4994, 0.6515], ["Mg", 0.7788, 0.9901, 0.844], ["O", 0.9004, 0.0256, 0.7427], ["O", 0.6437, 0.6248, 0.7519], ["O", 0.1337, 0.8609, 0.8635], ["O", 0.3444, 0.8902, 0.8183], ["O", 0.5205, 0.3356, 0.7512], ["Mg", 0.5033, 0.8339, 0.6736], ["O", 0.4759, 0.9908, 0.9554], ["O", 0.8337, 0.1543, 0.6534], ["O", 0.2769, 0.047, 0.9145], ["Al", 0.1464, 0.9849, 0.8875], ["Mg", 0.0675, 0.1805, 0.8442], ["Al", 0.8292, 0.1426, 0.8915], ["O", 0.1878, 0.5147, 0.8047], ["Mg", 0.8208, 0.4839, 0.6697], ["Al", 0.1516, 0.648, 0.6696], ["O", 0.0478, 0.0131, 0.9628]]}, "definitions": "The barrier for holes is the channel's valence edge less the insulator's, and that for electrons is the insulator's conduction edge less the channel's. By our own rule, the glass's valence edge passes over one filled level for every 20 anions, which in oxides usually puts it 0.2 to 0.7 eV under the highest, and with nitrogen can put it further. Its conduction edge passes over up to as many empty levels that are spread over fewer than ten atoms.", "run_times": ["r²SCAN and HSE06 on the channel's crystal (4 atoms): 11 s on 16 vCPUs (Intel Xeon).", "melt, quench and vibrations of the glass with PET-MAD, 6 runs (132 atoms): 1,480 to 3,333 s each on 4 vCPUs (AMD EPYC, Intel Xeon).", "r²SCAN relaxation of the glass in the DFT code, 6 runs (132 atoms): 103 to 296 s each on 16 vCPUs (AMD EPYC).", "levels of the glass in the DFT code, once with HSE06 and twice with dielectric-dependent PBE0, 6 runs (132 atoms): 271 to 443 s each on 16 vCPUs (AMD EPYC).", "melt and quench of the insulator on the channel with PET-MAD, 10 runs (309 atoms): 927 to 2,450 s each on 16 vCPUs (AMD EPYC, Intel Xeon).", "r²SCAN relaxation of the stack in the DFT code, 10 runs (399 atoms): 358 to 1,023 s each on 16 vCPUs (AMD EPYC, Intel Xeon)."]}